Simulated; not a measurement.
{"formula": "La3CuGeSe7", "space_group": "P6_3", "property": "relaxed structure and ground state", "method": {"name": "revPBE+D3", "program": "dft", "in_general": "The crystal is relaxed with density functional theory in a plane-wave PAW code, using revPBE+D3, with spin. That is revPBE, a GGA functional, with the D3(BJ) correction for dispersion forces. DFT starts from a learned potential's guess (PET-MAD or PET-OMat) where that lies near the starting structure, and from the starting structure too where the guess goes far. A few collinear magnetic orders are tried wherever a moment survives, and the relaxation keeps the starting symmetry unless such an order lowers it. All this is at 0 K, for perfectly ordered crystals, without zero-point energy, spin–orbit coupling or a Hubbard U."}, "structure": {"cell": {"a": 10.578, "c": 6.084}, "sites": [["La", "6c", 0.1357, 0.3573, 0], ["Cu", "2a", 0, 0, 0.0301], ["Ge", "2b", "1/3", "2/3", 0.4161], ["Se", "2b", "1/3", "2/3", 0.7999], ["Se", "6c", 0.0978, 0.2571, 0.5161], ["Se", "6c", 0.0942, 0.5737, 0.266]], "relaxed_in": "revPBE+D3", "starting_structure": "a measured one from the Crystallography Open Database", "before_relaxation": {"space_group": "P6_3", "cell": {"a": 10.725, "c": 6.133}, "sites": [["La", "6c", 0.1296, 0.3563, 0], ["Cu", "2a", 0, 0, 0.0308], ["Ge", "2b", "1/3", "2/3", 0.4151], ["Se", "2b", "1/3", "2/3", 0.794], ["Se", "6c", 0.0925, 0.2543, 0.5158], ["Se", "6c", 0.1014, 0.5807, 0.2646]]}}, "values": {"volume_Å3_per_atom": 24.56, "density_g_per_cm3": 6.23, "formation_energy_eV_per_atom": -1.441, "band_gap_eV": 1.16, "least_direct_gap_eV": 1.2, "magnetic_order": "none"}, "measured": ["Measured at an unlisted temperature: a = 10.725 Å and c = 6.133 Å (Journal of Alloys and Compounds 335, 5, 2002; COD 1531982). The relaxed volume is 3.5% smaller. In the measured cell, the relaxed fractional coordinates put every atom within 0.08 Å of its measured place."], "notes_on_the_results": {"notes": ["Relaxed La₃CuGeSe₇: space group P6_3, 24 atoms in the primitive cell, 24.56 Å³ per atom, 6.23 g/cm³", "Neighbours: La has 8 Se at 2.95 to 3.27 Å and 1 Cu at 3.31 Å. Cu has 3 Se at 2.38 Å, 2 Cu at 3.04 Å and 3 La at 3.31 Å [CuSe₃ trigonal plane]. Ge has 4 Se (1 at 2.33 and 3 at 2.39 Å) [GeSe₄ tetrahedron, angles 106 to 112°]. Se1 has 1 Ge at 2.33 Å and 3 La at 3.12 Å. Se2 has 1 Cu at 2.38 Å and 4 La at 2.95 to 3.27 Å. Se3 has 1 Ge at 2.39 Å and 3 La (1 at 3.01, 1 at 3.12 and 1 at 3.20 Å). The shortest La–Ge distance is 3.83 Å.", "Formation energy: −1.441 eV per atom, from double hcp La (space group P6_3/mmc), fcc Cu (space group Fm-3m), Ge (space group Fd-3m) and trigonal Se (space group P3_121).", "Magnetism: no moments survive from a start with parallel spins.", "Band gap (revPBE+D3): 1.16 eV, indirect, from a point near k = (0, 0, 0.14) to a point near k = (0, 0, 0.35). At their nearest, the two edges' k-points lie 0.21 Å⁻¹ apart. The least direct gap is 1.20 eV, at a point near k = (0, 0, 0.33). Here k is in the reciprocal axes of the conventional cell."]}, "run_times": {"this_calculation": ["The learned potential PET-MAD, first guess at the structure, which DFT may not use (24 atoms): 16 s on 4 vCPUs (Intel Xeon).", "revPBE+D3 single point, 2 runs (24 atoms): 80 s (96 k-points) and 2.2 min (36 k-points, spin-polarised) on 4 vCPUs (Intel Xeon).", "revPBE+D3 relaxation (24 atoms, 36 k-points, 6 steps): 24 s on 16 vCPUs (AMD EPYC).", "revPBE+D3 single point with band energies (24 atoms, 36 k-points, bands at 38 k-points): 25 s on 16 vCPUs (AMD EPYC).", "revPBE+D3 single point with band energies (24 atoms, 36 k-points, bands at 18 k-points): 1.7 min on 4 vCPUs (Intel Xeon).", "s-dftd3, D3 dispersion energies at several volumes (24 atoms): 1 s on 4 vCPUs (AMD EPYC).", "Together these used 35 vCPU-minutes."]}}